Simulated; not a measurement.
{"formula": "Na2Mn(SO4)2·2H2O", "space_group": "P2_1/c", "property": "electronic permittivity and Born charges", "method": {"name": "HSE06 perturbation theory, with the ions held, on the structure from r²SCAN+U (U = 1.7 eV on Mn), in its magnetic order and averaged over that order's domains", "program": "dft", "known_error": "In our tests of HSE06 on 15 magnetic insulators, beside four in which it gave no value or didn't finish, the electronic permittivity was typically 6% from the measured one, and no crystal's mean error was much over 10%, except in two compounds of Eu, whose values were 20 and 51% too high, but no tested crystal was molecular or hydrogen-bonded."}, "notes": ["The indices and the reflectance, at normal incidence, hold well below the gap and above the vibrations, and the polarisability is by Clausius and Mossotti's relation. A single permittivity is a mean over directions, and the single index and the reflectance follow from the mean electronic permittivity. The principal indices are listed lowest first, and the birefringence is their spread.", "Tensors have x along a and y in the plane of a and b, and a Born tensor is that of the atom at its site's listed position, with a row for each direction of the field. An element's sites are numbered in the structure's order.", "The structure's stability wasn't tested in HSE06.", "The remaining notes are on the crystal's structure and ground state.", "In our tests on oxides of divalent Mn or Ni, the gap in r²SCAN with a U was mostly too narrow, by up to 1.8 eV.", "r²SCAN+U can choose the wrong magnetic order, or give one to a crystal that really has none."], "values": {"electronic_permittivity": 2.39, "refractive_index": 1.55, "principal_refractive_indices": [1.535, 1.541, 1.56], "birefringence": 0.025, "reflectance_below_the_gap": 0.046, "electronic_polarisability_Å3_per_formula_unit": 14.9, "electronic_permittivity_tensor": [[2.37, 0, 0.03], [0, 2.37, 0], [0.03, 0, 2.42]], "born_charges_e": [{"site": "Na", "mean": 1.15, "tensor": [[1.23, 0.06, 0.01], [0.07, 1.11, 0.08], [0.01, 0.04, 1.12]]}, {"site": "Mn", "mean": 2.41, "tensor": [[2.13, 0.02, -0.18], [-0.2, 2.31, -0.15], [-0.2, 0.09, 2.8]]}, {"site": "H1", "mean": 0.69, "tensor": [[0.53, -0.45, 0.03], [-0.41, 1.15, -0.16], [0.03, -0.16, 0.39]]}, {"site": "H2", "mean": 0.68, "tensor": [[0.94, 0.14, 0.58], [0.06, 0.29, -0.01], [0.42, 0.06, 0.81]]}, {"site": "S", "mean": 3.48, "tensor": [[3.41, 0.33, -0.17], [-0.2, 3.4, -0.05], [0.04, 0.27, 3.63]]}, {"site": "O1", "mean": -1.44, "tensor": [[-1.78, -0.56, -0.2], [-0.66, -1.53, -0.16], [-0.26, -0.12, -1.0]]}, {"site": "O2", "mean": -1.23, "tensor": [[-1.26, -0.01, -0.34], [0.04, -1.36, 0.11], [-0.22, 0.03, -1.07]]}, {"site": "O3", "mean": -1.53, "tensor": [[-1.07, 0.07, 0.11], [0.15, -1.46, -0.7], [0.12, -0.76, -2.06]]}, {"site": "O4", "mean": -1.53, "tensor": [[-1.21, -0.23, 0.31], [-0.16, -1.32, 0.59], [0.27, 0.6, -2.06]]}, {"site": "O5", "mean": -1.48, "tensor": [[-1.86, -0.57, -0.24], [-0.52, -1.43, -0.03], [-0.31, -0.11, -1.16]]}]}, "measured": ["Measured: refractive index 1.545 (at 589 nm, middle principal value).", "Measured: refractive index 1.531 (at 589 nm, least principal value).", "Measured: refractive index 1.553 (at 589 nm, greatest principal value)."], "structure": {"cell": {"a": 5.768, "b": 12.93, "c": 5.507, "beta": 106.35}, "sites": [["Na", "4e", 0.421, 0.119, 0.7438], ["Mn", "2a", 0, 0, 0], ["H", "4e", 0.0924, 0.2071, -0.0041], ["H", "4e", 0.3195, 0.1571, 0.1842], ["S", "4e", 0.2302, 0.6177, 0.074], ["O", "4e", 0.006, 0.1685, 0.4848], ["O", "4e", 0.1906, 0.1436, 0.0269], ["O", "4e", 0.2368, 0.5421, 0.8702], ["O", "4e", 0.2776, 0.5596, 0.318], ["O", "4e", 0.4277, 0.693, 0.0912]], "relaxed_in": "r²SCAN+U (U = 1.7 eV on Mn)", "starting_structure": "a measured one from the Crystallography Open Database"}, "ground_state": {"method": "r²SCAN+U", "program": "dft", "energy_above_hull_meV_per_atom": 0, "magnetic_order": "antiferromagnetic"}, "run_times": {"this_property": ["HSE06 single point (76 atoms, 6 k-points, spin-polarised): 88 s on 16 vCPUs (AMD EPYC).", "HSE06 DFPT permittivity and Born charges with their ground state (76 atoms, 6 k-points, further k-points of its own for the field's response, spin-polarised): 14 min on 32 vCPUs (AMD EPYC).", "Together these used 8.0 vCPU-hours."]}}